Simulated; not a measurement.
{"material": "amorphous Zn₄₃In₃₀Ga₂₇ oxide", "nominal_atomic_percent": {"Ga": 11.82, "In": 13.13, "O": 56.24, "Zn": 18.82}, "how_its_cells_were_made": "The learned potential PET-MAD-S 1.6 cooled 6 melts of about 101 atoms (starting temperature 3200 to 3600 K) at 70 to 210 K/ps, with its pressure corrected to DFT's, to 45% of their starting temperature, and then to 300 K in a few ps. VASP, in r²SCAN+rVV10 without spin, then relaxed each glass's atoms and volume at 0 K. Springs kept the hot anions from pairing. So fast a quench leaves more disorder than a real glass has, and the composition may really crystallise or unmix.", "cell": "Number 5 of 6. One cell's values scatter about the glass's.", "atoms_in_the_cell": {"Ga": 13, "In": 13, "O": 58, "Zn": 19}, "structure": {"method": "A learned potential's quench, last relaxed in r²SCAN+rVV10 by our DFT code.", "cubic_cell_side_angstrom": 10.869, "positions_angstrom": {"Ga": [[6.19, 7.6, 6.96], [7.97, 2.54, 10.21], [4.71, 4.63, 1.86], [0.62, 8.84, 8.03], [8.6, 10.2, 7.09], [7.18, 5.98, 3.05], [3.06, 2.04, 2.38], [4.92, 2.38, 10.69], [0.47, 0.82, 7.22], [0.09, 2.03, 0.68], [4.61, 6.06, 9.99], [8.45, 0.6, 4.08], [7.43, 2.92, 2.16]], "In": [[5.33, 1.58, 5.31], [3.49, 8.78, 8.75], [5.69, 4.02, 7.46], [7.71, 7.81, 0.01], [9.76, 5.27, 0.69], [6.85, 9.0, 4.26], [9.08, 6.86, 6.21], [5.97, 10.63, 9.01], [4.06, 7.44, 3.74], [9.8, 7.49, 3.03], [1.83, 4.81, 1.27], [1.83, 7.92, 0.63], [0.46, 2.1, 4.16]], "O": [[0.88, 6.22, 10.79], [3.7, 1.17, 3.83], [6.98, 2.81, 6.17], [10.77, 5.51, 2.51], [7.37, 4.21, 3.44], [4.45, 5.64, 8.18], [5.73, 3.19, 1.35], [6.39, 6.23, 10.34], [1.61, 1.33, 8.72], [1.17, 2.5, 2.18], [7.85, 8.63, 6.52], [3.29, 3.89, 2.79], [9.49, 0.16, 5.73], [10.34, 7.45, 7.76], [1.47, 9.15, 9.66], [0.4, 8.55, 2.05], [7.7, 1.13, 2.33], [6.79, 0.17, 4.81], [2.81, 6.16, 5.19], [9.13, 6.35, 9.91], [10.15, 10.29, 8.21], [3.41, 1.71, 0.62], [7.58, 3.58, 8.77], [5.39, 5.98, 2.81], [3.94, 10.71, 9.41], [10.3, 2.42, 7.49], [3.8, 4.79, 0.25], [4.39, 3.4, 5.94], [8.3, 6.67, 1.69], [6.32, 9.45, 10.83], [5.51, 8.66, 2.7], [8.81, 9.65, 3.42], [8.05, 7.05, 4.27], [0.45, 0.04, 3.48], [7.58, 0.51, 8.01], [9.49, 1.57, 10.44], [1.15, 9.88, 6.55], [9.43, 4.88, 6.01], [10.82, 7.67, 4.91], [0.55, 0.27, 0.56], [7.08, 6.01, 7.2], [8.92, 9.56, 0.42], [2.82, 9.1, 4.4], [2.53, 6.61, 2.37], [3.79, 7.63, 10.51], [4.69, 2.72, 8.9], [9.28, 2.29, 4.05], [6.54, 1.34, 10.51], [5.44, 7.81, 5.33], [1.52, 1.48, 5.82], [0.45, 3.68, 10.79], [1.14, 4.04, 4.76], [5.52, 8.67, 8.25], [4.28, 0.41, 6.66], [8.41, 3.66, 0.78], [1.2, 4.78, 7.98], [2.25, 7.65, 7.54], [2.93, 9.68, 1.23]], "Zn": [[7.67, 5.51, 8.99], [0.19, 4.03, 6.46], [0.17, 6.16, 8.98], [7.39, 10.77, 0.93], [8.38, 2.28, 7.4], [4.73, 9.03, 1.0], [1.86, 7.98, 5.66], [10.72, 9.72, 4.92], [1.95, 9.85, 2.85], [0.86, 3.11, 8.93], [2.76, 5.75, 7.25], [10.05, 10.58, 10.07], [2.36, 0.13, 10.61], [3.45, 1.42, 8.07], [2.83, 0.01, 5.4], [3.07, 4.09, 4.85], [10.2, 10.17, 1.91], [8.33, 3.72, 5.03], [1.24, 5.86, 3.92]]}}, "density": {"method": "The volume that VASP's r²SCAN+rVV10 gave after the learned potential's quench.", "known_error": "It was 4% from the measured density (root mean square) in 45 oxide glasses and dense films.", "g_per_cm3": 5.91}, "thermal_conductivity": {"method": "Calculated by the harmonic theory of Allen and Feldman, in r²SCAN+rVV10 without spin, by our plane-wave PAW DFT code. That relaxed the cell's atoms again at its volume, to 0.003 eV/Å, and found its force constants by perturbation theory, at 500 eV and Γ. They were interpolated to 4×4×4 wavevectors, with the long-ranged forces of the Born charges. A mode's diffusivity sums its couplings to the others by the heat flux, and we gave that sum's delta function a Gaussian's standard deviation of 0.91 meV, which is four spacings of the lower half of the modes. The modes have Bose–Einstein statistics, and the structure is frozen at every temperature. Anharmonicity, the long free paths of sound waves, any electrons' heat and a film's interfaces are left out.", "known_error": "It usually reads low, and it failed its check on films. For about 55 bulk oxide glasses at room temperature, it gave a median 0.8 of the measured value, and 0.65 to 1.1 for eight in ten. About a quarter of those were measured as diffusivities, which we multiplied by our own heat capacities. For 19 oxide and nitride films the median was 0.8 too, but that range was 0.5 to 1.6, and it predicted the changes between one laboratory's films no better than assuming none. In–Zn and In–Ga–Zn oxides read 0.45 to 0.75, and no oxide of Hf or Zr could be checked. Other temperatures are nearly unchecked, and the cold values can be much lower still, as Si₃N₄'s was at 100 K.", "cautions": ["Some of these results are doubtful; see the notes after them."], "at_300_k_w_per_m_k": 0.809, "along_x_y_and_z_at_300_k_w_per_m_k": [0.822, 0.767, 0.838], "by_temperature_w_per_m_k": {"100 K": 0.48, "150 K": 0.619, "200 K": 0.708, "250 K": 0.768, "300 K": 0.809, "400 K": 0.858, "500 K": 0.884, "600 K": 0.899}, "notes_on_the_results": {"cautions": ["In this cell, the Bragg reflections are near or over our limit for a glass, so there may be some crystalline order."]}}, "dielectric_response": {"method": "Perturbation theory in r²SCAN+rVV10 by our DFT code, on a shifted 2×2×2 mesh, with the ions' part from the harmonic modes at Γ. One soft mode can dominate that part in a cell.", "known_error": "These weren't themselves checked against measurements. In 356 oxide cells both constants were a median 2% above those of a method in VASP, whose static constant erred by about 25% against measured oxides. That one was 1.6 to 1.8 times too high for five of nine films with much La or Zr, and only 0.4 to 0.6 of the four highest measured constants, those of Nb₂O₅, SrTa₂O₆, LaLuO₃ and a bismuth borate.", "electronic_dielectric_constant": 4.16, "static_dielectric_constant": 13.8, "mean_born_charges_e": {"Ga": 2.89, "In": 3.24, "O": -2.07, "Zn": 2.13}}, "notes_on_the_results": {"remarks": ["1 of the 6 melts showed Bragg peaks at first, and ended amorphous only when cooled again, faster."]}, "run_times": ["r²SCAN+rVV10 relaxation, perturbation theory with a field and Allen–Feldman sums in our DFT code (103 atoms): 615 s on 16 vCPUs (AMD EPYC)."]}